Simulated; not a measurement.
{"series": "Core levels after a step on bare Co(0001): MoCl₅ loses one Cl after another, the first as it arrives from the gas", "what_changes": "the number of ligands already lost", "about": "These values are gathered from the members' own records, and the series may have further members that aren't given here. A pair of members is compared in the methods that have both. The methods disagree on it if two put it in opposite orders, each by more than any stated margin, and it's otherwise too close to tell if one is within that margin. Signs are counted likewise. A percentage is null where the mean size is within the margin. Agreement between methods doesn't show that they're right.", "quantities": [{"quantity": "Mo 3d5/2 binding energy from the Fermi level, in eV", "methods_and_checks": ["Plane-wave PAW DFT in VASP 6.6.1, as the difference of total energies with and without a core hole, corrected on a surface for the hole's periodic images. Each functional takes the same structure, which r²SCAN+rVV10 in our DFT code relaxed, mostly from a learned potential's proposal. Each element's binding energies are tied to one measured line, so the functionals' agreement on their size shows little, and it's their changes between members that test them. The runs have a frozen core, and on our test molecules r²SCAN's 2p shifts of Al, Si, P and S were on average 6 to 7% larger than all-electron PySCF's, by up to 0.6 eV, and some metals' were off by as large a share or more. A small shift whose initial- and final-state parts nearly cancel can be off by a larger one. A member with unlike atoms of an element gives the sort that its note names. Unless the quantity names an element, that atom can be of another element from one member to the next, as the one that binds comes first. Outside metals each face has its own zero, its vacuum level, so a change of binding energy between faces includes that of their potentials, and spectra wouldn't show it as it stands. Members can differ in their site and coverage, and their own records have the known errors."], "members": [{"member": "1", "note": "3d5/2 of Mo in Cl3Mo, bonded to 3 Cl, and to 2 Co of the surface; its own record has a doubt; its sort is unchecked against measurements", "r²SCAN": 228.3, "RPBE": 228.38, "PBEsol": 228.42}, {"member": "2", "note": "3d5/2 of Mo in Cl2Mo, bonded to 2 Cl, and to 4 Co of the surface; its own record has a doubt; its sort is unchecked against measurements", "r²SCAN": 227.78, "RPBE": 228.02, "PBEsol": 228.12}], "agreement": {"margin": 0.1, "all methods": {"on_each_member's_sign": {"agree": 2, "disagree": 0}, "on_each_pair's_order": {"agree": 1, "disagree": 0}}, "RPBE against r²SCAN": {"on_each_member's_sign": {"agree": 2, "disagree": 0}, "on_each_pair's_order": {"agree": 1, "disagree": 0}, "mean_difference": 0.16, "mean_absolute_difference_as_percent_of_the_mean_size": 0.1, "mean_absolute_difference_in_changes_between_members_as_percent_of_their_mean_size": 30.8}, "PBEsol against r²SCAN": {"on_each_member's_sign": {"agree": 2, "disagree": 0}, "on_each_pair's_order": {"agree": 1, "disagree": 0}, "mean_difference": 0.23, "mean_absolute_difference_as_percent_of_the_mean_size": 0.1, "mean_absolute_difference_in_changes_between_members_as_percent_of_their_mean_size": 42.3}}}, {"quantity": "Cl 2p3/2 binding energy from the Fermi level, in eV", "methods_and_checks": ["Plane-wave PAW DFT in VASP 6.6.1, as the difference of total energies with and without a core hole, corrected on a surface for the hole's periodic images. Each functional takes the same structure, which r²SCAN+rVV10 in our DFT code relaxed, mostly from a learned potential's proposal. Each element's binding energies are tied to one measured line, so the functionals' agreement on their size shows little, and it's their changes between members that test them. The runs have a frozen core, and on our test molecules r²SCAN's 2p shifts of Al, Si, P and S were on average 6 to 7% larger than all-electron PySCF's, by up to 0.6 eV, and some metals' were off by as large a share or more. A small shift whose initial- and final-state parts nearly cancel can be off by a larger one. A member with unlike atoms of an element gives the sort that its note names. Unless the quantity names an element, that atom can be of another element from one member to the next, as the one that binds comes first. Outside metals each face has its own zero, its vacuum level, so a change of binding energy between faces includes that of their potentials, and spectra wouldn't show it as it stands. Members can differ in their site and coverage, and their own records have the known errors."], "members": [{"member": "1", "note": "2p3/2 of Cl, bonded to 3 Co of the surface; its own record has a doubt; its sort is unchecked against measurements", "r²SCAN": 198.53, "RPBE": 198.6, "PBEsol": 198.65}, {"member": "2", "note": "2p3/2 of Cl, bonded to 3 Co of the surface; its sort is unchecked against measurements", "r²SCAN": 198.59, "RPBE": 198.61, "PBEsol": 198.64}], "agreement": {"margin": 0.1, "all methods": {"on_each_member's_sign": {"agree": 2, "disagree": 0}, "on_each_pair's_order": {"agree": 0, "disagree": 0, "too_close_to_tell": 1}}, "RPBE against r²SCAN": {"on_each_member's_sign": {"agree": 2, "disagree": 0}, "on_each_pair's_order": {"agree": 0, "disagree": 0, "too_close_to_tell": 1}, "mean_difference": 0.045, "mean_absolute_difference_as_percent_of_the_mean_size": 0.0, "mean_absolute_difference_in_changes_between_members_as_percent_of_their_mean_size": null}, "PBEsol against r²SCAN": {"on_each_member's_sign": {"agree": 2, "disagree": 0}, "on_each_pair's_order": {"agree": 0, "disagree": 0, "too_close_to_tell": 1}, "mean_difference": 0.085, "mean_absolute_difference_as_percent_of_the_mean_size": 0.0, "mean_absolute_difference_in_changes_between_members_as_percent_of_their_mean_size": null}}}, {"quantity": "shift from the substrate's own line, of a surface atom that the species has changed, in eV", "methods_and_checks": ["Plane-wave PAW DFT in VASP 6.6.1, as the difference of total energies with and without a core hole, corrected on a surface for the hole's periodic images. Each functional takes the same structure, which r²SCAN+rVV10 in our DFT code relaxed, mostly from a learned potential's proposal. Each element's binding energies are tied to one measured line, so the functionals' agreement on their size shows little, and it's their changes between members that test them. The runs have a frozen core, and on our test molecules r²SCAN's 2p shifts of Al, Si, P and S were on average 6 to 7% larger than all-electron PySCF's, by up to 0.6 eV, and some metals' were off by as large a share or more. A small shift whose initial- and final-state parts nearly cancel can be off by a larger one. A member with unlike atoms of an element gives the sort that its note names. Unless the quantity names an element, that atom can be of another element from one member to the next, as the one that binds comes first. Outside metals each face has its own zero, its vacuum level, so a change of binding energy between faces includes that of their potentials, and spectra wouldn't show it as it stands. Members can differ in their site and coverage, and their own records have the known errors."], "members": [{"member": "1", "note": "2p3/2 of surface Co bonded to 9 Co, and to Mo of the species; its own record has a doubt; its sort is unchecked against measurements", "r²SCAN": 0.25, "RPBE": 0.29, "PBEsol": 0.29}, {"member": "2", "note": "2p3/2 of surface Co bonded to 9 Co, and to Mo of the species; its own record has a doubt; its sort is unchecked against measurements", "r²SCAN": 0.26, "RPBE": 0.33, "PBEsol": 0.32}], "agreement": {"margin": 0.1, "all methods": {"on_each_member's_sign": {"agree": 2, "disagree": 0}, "on_each_pair's_order": {"agree": 0, "disagree": 0, "too_close_to_tell": 1}}, "RPBE against r²SCAN": {"on_each_member's_sign": {"agree": 2, "disagree": 0}, "on_each_pair's_order": {"agree": 0, "disagree": 0, "too_close_to_tell": 1}, "mean_difference": 0.055, "mean_absolute_difference_as_percent_of_the_mean_size": 21.6, "mean_absolute_difference_in_changes_between_members_as_percent_of_their_mean_size": null}, "PBEsol against r²SCAN": {"on_each_member's_sign": {"agree": 2, "disagree": 0}, "on_each_pair's_order": {"agree": 0, "disagree": 0, "too_close_to_tell": 1}, "mean_difference": 0.05, "mean_absolute_difference_as_percent_of_the_mean_size": 19.6, "mean_absolute_difference_in_changes_between_members_as_percent_of_their_mean_size": null}}}]}